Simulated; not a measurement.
{"formula": "Sc2VO4(AsO4)", "space_group": "I-4m2", "property": "band gap under pressure", "method": {"name": "r²SCAN, from cells of slightly less and more volume with the shape and atoms relaxed, at 0 K", "program": "dft", "known_error": "In our tests of r²SCAN on nine mostly stiff crystals without moments, the gap's dE/d ln V was on average 1.0 eV from the measured one and its dE/dP 7 meV per GPa, though a soft crystal's error per GPa can be many times that."}, "notes": ["The remaining notes are on the crystal's structure and ground state.", "In our tests on thirteen oxides of pentavalent V, the gap in r²SCAN was from 13% narrower than the measured one to 30% wider, and more often wider."], "values": {"gap_slope_with_pressure_meV_per_GPa": 7.3, "gap_slope_with_log_volume_eV": -1.17, "least_direct_gap_slope_with_log_volume_eV": -1.17, "hydrostatic_bulk_modulus_GPa": 161}, "structure": {"cell": {"a": 6.753, "c": 6.119}, "sites": [["Sc", "2a", 0, 0, 0], ["Sc", "2c", 0, 0.5, 0.25], ["V", "2b", 0, 0, 0.5], ["As", "2d", 0, 0.5, 0.75], ["O", "8i", 0.1915, 0, 0.6806], ["O", "8i", 0.3123, 0, 0.0687]], "relaxed_in": "r²SCAN", "starting_structure": "a calculated one, made by putting other elements into a structure from the Materials Project or the Crystallography Open Database and relaxing it with the learned potential PET-OMat"}, "ground_state": {"method": "r²SCAN", "program": "dft", "energy_above_hull_meV_per_atom": 1, "band_gap_eV": 3.55, "magnetic_order": "none"}, "notes_on_the_results": {"notes": ["With 2% less and more volume (steps of 0.02 in ln V), and the shape and atoms relaxed, the pressure changes by +3.39 and −3.04 GPa, which is a bulk modulus of 161 GPa. Each 1% of volume changes a by 0.40% and c by 0.20%.", "The r²SCAN gap changes by +24 meV when squeezed and by −22 meV when stretched, so dE/d ln V is −1.17 eV and dE/dP is 7.3 meV per GPa.", "The gap stays direct, so the least direct gap has nearly the same slope."]}, "run_times": {"this_property": ["r²SCAN relaxation in a fixed cell, 5 runs (12 atoms, 256 k-points): from 8 s (3 steps) to 14 s (4 steps) on 16 vCPUs (AMD EPYC), summing to 52 s.", "r²SCAN single point with band energies, 3 runs (12 atoms, 4×4×4 k-mesh, bands at 38 k-points): 12 to 14 s each on 4 vCPUs (AMD EPYC), summing to 39 s.", "Together these used 16 vCPU-minutes."]}}